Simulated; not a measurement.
{"formula": "Ba2GeO4", "space_group": "P2_1/c", "property": "lattice thermal conductivity", "of": {"temperature_K": 300}, "method": {"name": "the phonons' Boltzmann equation with three-phonon, four-phonon and isotope scattering, and wave-like tunnelling between branches, on forces from r²SCAN", "program": "The DFT code, phono3py 4.13 and FourPhonon 1.3, with our own scripts for the force constants", "known_error": "In our test of r²SCAN near 300 K on 7 crystals with such strongly damped phonons, it was typically a factor of 1.4 from the measured value, and mostly too low."}, "notes": ["The crystal is taken as perfectly ordered, and any mixing of its elements on one kind of site, as in a solid solution, would usually lower the conductivity, and greatly if their masses differ widely.", "The conductivity is a mean over directions, for the perfect lattice as it is at 0 K, whether or not that survives to this temperature.", "The force constants were fitted to the forces in 70 randomly displaced supercells, with Born charges found by perturbation theory with r²SCAN.", "The strongest bonds set the cubic forces' share, which says little of a loosely held atom.", "The carriers' medians are weighted by the heat that each mode carries, and that of the free path needn't be the product of the other two. These medians follow whichever modes still carry the heat, so more scattering can raise them.", "Branches are counted from the lowest at each wavevector.", "The phonons' mesh has 245 wavevectors, and a listed mode's share of the heat is that of all its equivalent wavevectors together. The modes nearest Γ also stand for the longer waves that the mesh misses, so their shares, and those of the lowest frequencies, depend on the mesh. The four-phonon rates are sampled at random, so the lifetime and share of a mode that is scattered mostly that way can be far off.", "Tunnelling between branches is in the conductivity, and is left out of the shares of the heat and of the medians.", "The grains' walls are taken to scatter every phonon. The values by axis within one grain have the bulk crystal's tunnelling.", "An element's sites are numbered in the order in which the structure lists them.", "Wavevectors q are in the reciprocal axes of the conventional cell.", "The remaining notes are on the crystal's structure and ground state.", "The gap in r²SCAN is typically 20 to 30% too narrow, by our tests."], "caution": "Some of these results are doubtful; see the notes after them.", "values": {"conductivity_W_per_m_K": 0.97, "conductivity_by_axis_W_per_m_K": {"a": 0.85, "b": 1.3, "c": 0.84}, "principal_conductivities_W_per_m_K": [0.78, 0.87, 1.3], "isotopically_pure_conductivity_W_per_m_K": 0.97, "conductivity_in_100_nm_grains_W_per_m_K": 0.88, "conductivity_by_axis_within_one_100_nm_grain_W_per_m_K": {"a": 0.8, "b": 1.1, "c": 0.75}, "frequency_below_which_heat_is_carried_in_100_nm_grains_cm-1": {"50%": 44, "90%": 352}, "percent_of_heat_by_the_lowest_three_branches_in_100_nm_grains": 55, "lattice_thermal_diffusivity_mm2_per_s": 0.49, "isochoric_heat_capacity_MJ_per_m3_K": 2.0, "heat_carriers": {"median_free_path_nm": 6.8, "median_speed_km_per_s": 2.0, "median_lifetime_ps": 3.0, "percent_of_heat_capacity_that_carries_half_the_heat": 0.67}, "frequency_below_which_heat_is_carried_cm-1": {"50%": 39, "90%": 337}, "percent_of_heat_by_frequency_cm-1": {"0 to 50": 62, "50 to 100": 13, "100 to 150": 7, "150 to 200": 4, "200 to 250": 1, "250 to 300": 1, "300 to 350": 3, "350 to 400": 5, "over 400": 4}, "percent_of_heat_by_branch": {"1": 20, "2": 27, "3": 14, "4": 2, "5": 2, "6": 1, "7 to 84": 33}, "modes_that_carry_the_most_heat": [{"branch": 1, "at": "q = (0, 1/7, 0)", "equivalent_wavevectors": 2, "frequency_cm-1": 15, "speed_km_per_s": 2.4, "lifetime_ps": 43, "percent_of_heat": 4.8}, {"branch": 2, "at": "q = (0, 0, 1/5)", "equivalent_wavevectors": 2, "frequency_cm-1": 15, "speed_km_per_s": 2.3, "lifetime_ps": 37, "percent_of_heat": 4.0}, {"branch": 3, "at": "q = (0, 1/7, 0)", "equivalent_wavevectors": 2, "frequency_cm-1": 31, "speed_km_per_s": 4.8, "lifetime_ps": 8.6, "percent_of_heat": 3.8}, {"branch": 2, "at": "q = (0, 1/7, 0)", "equivalent_wavevectors": 2, "frequency_cm-1": 16, "speed_km_per_s": 2.5, "lifetime_ps": 29, "percent_of_heat": 3.6}, {"branch": 3, "at": "q = (0, 0, 1/5)", "equivalent_wavevectors": 2, "frequency_cm-1": 28, "speed_km_per_s": 4.2, "lifetime_ps": 8.7, "percent_of_heat": 3.0}, {"branch": 2, "at": "q = (1/7, 0, −1/5)", "equivalent_wavevectors": 2, "frequency_cm-1": 21, "speed_km_per_s": 2.5, "lifetime_ps": 18, "percent_of_heat": 3.0}, {"branch": 2, "at": "q = (1/7, 0, 0)", "equivalent_wavevectors": 2, "frequency_cm-1": 21, "speed_km_per_s": 2.3, "lifetime_ps": 18, "percent_of_heat": 2.2}, {"branch": 2, "at": "q = (0, 1/7, 1/5)", "equivalent_wavevectors": 4, "frequency_cm-1": 24, "speed_km_per_s": 2.5, "lifetime_ps": 8.9, "percent_of_heat": 2.0}], "heat_capacity_weighted_anharmonic_linewidth_percent_of_frequency": 6.0, "cubic_forces_at_classical_thermal_displacements_percent_of_harmonic": 17, "four_phonon_percent_of_heat_carrying_phonons_scattering": 22, "tunnelling_percent_of_conductivity": 39}, "structure": {"cell": {"a": 6.01, "b": 7.61, "c": 11.832, "beta": 118.13}, "sites": [["Ba", "4e", 0.0355, -0.0012, 0.3028], ["Ba", "4e", 0.3192, 0.658, 0.5793], ["Ge", "4e", 0.336, 0.2209, 0.5805], ["O", "4e", 0.1459, 0.1805, 0.1399], ["O", "4e", 0.231, 0.1826, 0.9269], ["O", "4e", 0.299, 0.5074, 0.073], ["O", "4e", 0.3457, 0.7222, 0.3249]], "relaxed_in": "r²SCAN", "starting_structure": "a calculated one from the Alexandria database"}, "ground_state": {"method": "r²SCAN", "program": "dft", "energy_above_hull_meV_per_atom": 0, "magnetic_order": "none"}, "notes_on_the_results": {"notes": ["The direction of the lowest principal value lies 26° from the normal to a and b.", "The conductivity would be 20% higher without four-phonon scattering, and unchanged in the relaxation-time approximation.", "Our own correction for the longest sound waves, which phono3py's mesh samples poorly, gives 9% of the conductivity.", "Tunnelling isn't calculated again for the mean values without four-phonon scattering, with one isotope of each element and in grains, but is held at 0.38 W/(m K).", "By the fitted force constants, the lowest optical mode at Γ is 48 cm⁻¹, with 65% of its kinetic energy on Ba (55% on Ba2 and 10% on Ba1), 24% on O (15% on O3) and 11% on Ge; and the lowest mode of the waves that double the cell, at q = (1/2, 0, 0), is 22 cm⁻¹, with 61% of its kinetic energy on Ba (42% on Ba1 and 20% on Ba2) and 38% on O (17% on O3 and 15% on O4). Under 40 cm⁻¹ the fit can be off by tens of cm⁻¹, and can hide a weak instability.", "At 300 K its phonons are strongly damped. Heat then also shifts their frequencies, which is left out, and can change the value by a third or more.", "A separate calculation of its harmonic spectrum, by frozen waves, found no imaginary mode at its own wavevectors."]}, "run_times": {"this_property": ["Drawing of randomly displaced supercells: 3 s on 4 vCPUs (AMD EPYC).", "r²SCAN single point, 74 runs: from 8 s (84 atoms, 2 k-points) to 82 s (140 atoms, 6 k-points) on 16 vCPUs (AMD EPYC), summing to 26 min.", "r²SCAN DFPT permittivity and Born charges with their ground state (28 atoms, 24 k-points, further k-points of its own for the field's response): 26 s on 16 vCPUs (AMD EPYC).", "phono3py and FourPhonon, phonon Boltzmann transport with three-phonon scattering and randomly sampled four-phonon processes, after a fit of force constants to given forces (28 atoms, 245 three-phonon q-points): 13 min on 16 vCPUs (AMD EPYC).", "Together these used 10 vCPU-hours."]}}